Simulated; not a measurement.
{"formula": "Sr3SbN", "space_group": "P6_3/mmc", "property": "lattice thermal conductivity", "of": {"temperature_K": 600}, "method": {"name": "the phonons' Boltzmann equation with three-phonon, four-phonon and isotope scattering, and wave-like tunnelling between branches, on forces from r²SCAN+rVV10", "program": "The DFT code, phono3py 4.13 and FourPhonon 1.3, with our own scripts for the force constants", "known_error": "In our test of r²SCAN near 300 K on 7 crystals with such strongly damped phonons, it was typically a factor of 1.4 from the measured value, and mostly too low."}, "notes": ["The crystal is taken as perfectly ordered, and any mixing of its elements on one kind of site, as in a solid solution, would usually lower the conductivity, and greatly if their masses differ widely.", "The conductivity is a mean over directions, for the perfect lattice as it is at 0 K, whether or not that survives to this temperature.", "The force constants were fitted to the forces in 68 randomly displaced supercells, with Born charges found by perturbation theory with r²SCAN.", "The strongest bonds set the cubic forces' share, which says little of a loosely held atom.", "The carriers' medians are weighted by the heat that each mode carries, and that of the free path needn't be the product of the other two. These medians follow whichever modes still carry the heat, so more scattering can raise them.", "The carriers' speed along a direction is only its part that way, and the figures that name no direction are of the mean.", "Branches are counted from the lowest at each wavevector.", "The phonons' mesh has 891 wavevectors, and a listed mode's share of the heat is that of all its equivalent wavevectors together. The modes nearest Γ also stand for the longer waves that the mesh misses, so their shares, and those of the lowest frequencies, depend on the mesh. The four-phonon rates are sampled at random, so the lifetime and share of a mode that is scattered mostly that way can be far off.", "Tunnelling between branches is in the conductivity, and is left out of the shares of the heat and of the medians.", "Wavevectors q are in the reciprocal axes of the conventional cell.", "The values leave out spin–orbit coupling.", "The remaining notes are on the crystal's structure and ground state.", "Without spin–orbit coupling, a narrow gap in r²SCAN+rVV10 of a compound of Sb, Te, Hg or Tl can be too wide as well as too narrow."], "caution": "Some of these results are doubtful; see the notes after them.", "values": {"conductivity_W_per_m_K": 1.4, "conductivity_by_axis_W_per_m_K": {"a": 0.77, "b": 0.77, "c": 2.7}, "isotopically_pure_conductivity_W_per_m_K": 1.4, "conductivity_in_100_nm_grains_W_per_m_K": 1.3, "conductivity_by_axis_within_one_100_nm_grain_W_per_m_K": {"a": 0.66, "b": 0.66, "c": 2.5}, "frequency_below_which_heat_is_carried_in_100_nm_grains_cm-1": {"50%": 66, "90%": 353}, "percent_of_heat_by_the_lowest_three_branches_in_100_nm_grains": 46, "lattice_thermal_diffusivity_mm2_per_s": 0.98, "isochoric_heat_capacity_MJ_per_m3_K": 1.44, "heat_carriers": {"median_free_path_nm": 4.9, "median_speed_km_per_s": 2.5, "median_lifetime_ps": 1.9, "percent_of_heat_capacity_that_carries_half_the_heat": 3.8}, "heat_carriers_along_the_best_direction": {"median_speed_km_per_s": 2.8, "median_lifetime_ps": 1.6, "percent_of_heat_capacity_that_carries_half_the_heat": 3.3}, "heat_carriers_along_the_worst_direction": {"median_speed_km_per_s": 1.7, "median_lifetime_ps": 4.1, "percent_of_heat_capacity_that_carries_half_the_heat": 0.47}, "frequency_below_which_heat_is_carried_cm-1": {"50%": 58, "90%": 340}, "percent_of_heat_by_frequency_cm-1": {"0 to 50": 46, "50 to 100": 21, "100 to 150": 17, "150 to 200": 4, "200 to 250": 0, "250 to 300": 0, "300 to 350": 2, "350 to 400": 7, "over 400": 2}, "percent_of_heat_by_branch": {"1": 20, "2": 16, "3": 14, "4": 2, "5": 3, "6": 6, "7 to 30": 39}, "modes_that_carry_the_most_heat": [{"branch": 3, "at": "q = (1/9, 0, 0)", "equivalent_wavevectors": 6, "frequency_cm-1": 24, "speed_km_per_s": 4.0, "lifetime_ps": 17, "percent_of_heat": 4.2}, {"branch": 2, "at": "q = (1/9, 0, 0)", "equivalent_wavevectors": 6, "frequency_cm-1": 15, "speed_km_per_s": 2.4, "lifetime_ps": 30, "percent_of_heat": 2.8}, {"branch": 2, "at": "q = (1/9, 0, 1/11)", "equivalent_wavevectors": 12, "frequency_cm-1": 21, "speed_km_per_s": 3.0, "lifetime_ps": 9.2, "percent_of_heat": 2.3}, {"branch": 1, "at": "q = (2/9, 1/9, 1/11)", "equivalent_wavevectors": 24, "frequency_cm-1": 25, "speed_km_per_s": 4.2, "lifetime_ps": 3.1, "percent_of_heat": 2.0}, {"branch": 3, "at": "q = (1/9, 0, 1/11)", "equivalent_wavevectors": 12, "frequency_cm-1": 25, "speed_km_per_s": 3.2, "lifetime_ps": 7.5, "percent_of_heat": 2.0}, {"branch": 1, "at": "q = (1/9, 1/9, 1/11)", "equivalent_wavevectors": 12, "frequency_cm-1": 24, "speed_km_per_s": 4.0, "lifetime_ps": 4.5, "percent_of_heat": 1.5}, {"branch": 1, "at": "q = (2/9, 0, 1/11)", "equivalent_wavevectors": 12, "frequency_cm-1": 24, "speed_km_per_s": 4.0, "lifetime_ps": 4.5, "percent_of_heat": 1.4}, {"branch": 3, "at": "q = (0, 0, 1/11)", "equivalent_wavevectors": 2, "frequency_cm-1": 22, "speed_km_per_s": 4.3, "lifetime_ps": 17, "percent_of_heat": 1.4}], "heat_capacity_weighted_anharmonic_linewidth_percent_of_frequency": 6.3, "cubic_forces_at_classical_thermal_displacements_percent_of_harmonic": 21, "four_phonon_percent_of_heat_carrying_phonons_scattering": 22, "tunnelling_percent_of_conductivity": 12}, "structure": {"cell": {"a": 7.191, "c": 6.295}, "sites": [["Sr", "6h", 0.8439, 0.6878, 0.25], ["Sb", "2c", "1/3", "2/3", 0.25], ["N", "2a", 0, 0, 0]], "relaxed_in": "r²SCAN+rVV10", "starting_structure": "a calculated one from the Alexandria database"}, "ground_state": {"method": "r²SCAN+rVV10", "program": "dft", "energy_above_hull_meV_per_atom": 28, "magnetic_order": "none"}, "notes_on_the_results": {"notes": ["The conductivity would be 34% higher without four-phonon scattering, and 6% lower in the relaxation-time approximation.", "Our own correction for the longest sound waves, which phono3py's mesh samples poorly, gives 6% of the conductivity.", "The grains' walls are taken to scatter every phonon. The conductivity in grains includes 0.17 W/(m K) of tunnelling, which was calculated again with the walls' scattering added to the modes' widths. The values by axis within one grain include tunnelling.", "Tunnelling isn't calculated again for the mean values without four-phonon scattering and with one isotope of each element, but is held at 0.17 W/(m K).", "By the fitted force constants, the lowest optical mode at Γ is 48 cm⁻¹, moving the atoms mostly perpendicular to c, with 100% of its kinetic energy on Sr; and the lowest mode of the waves that double the cell, at M, is 11 cm⁻¹, moving the atoms mostly along c, with 95% of its kinetic energy on Sr. Under 40 cm⁻¹ the fit can be off by tens of cm⁻¹, and can hide a weak instability. A mode can be low because its atoms are heavy, so these shares needn't show which atom is held most loosely.", "At 600 K its phonons are strongly damped. Heat then also shifts their frequencies, which is left out, and can change the value by a third or more.", "In its harmonic spectrum, by frozen waves, a mode at Γ or on the zone's boundary is too soft, beside the calculation's noise, to be sure of its frequency or that it's real.", "The remaining notes are on the crystal's structure and ground state.", "The crystal lies 28 meV per atom above another structure of this formula, one from the Materials Project in space group Pm-3m."]}, "run_times": {"this_property": ["Drawing of randomly displaced supercells: 1 s on 4 vCPUs (AMD EPYC).", "r²SCAN+rVV10 single point, 72 runs: from 5 s (30 atoms, 9 k-points) to 42 s (50 atoms, 12 k-points) on 16 vCPUs, summing to 16 min.", "r²SCAN DFPT permittivity and Born charges with their ground state (10 atoms, 5×5×5 k-mesh, 576-point k-mesh for the density and further k-points of its own for the field's response): 39 s on 16 vCPUs (AMD EPYC).", "phono3py and FourPhonon, phonon Boltzmann transport with three-phonon scattering and randomly sampled four-phonon processes, after a fit of force constants to given forces (10 atoms, 891 three-phonon q-points): 2.2 min on 16 vCPUs (AMD EPYC).", "Together these used 5.0 vCPU-hours."]}}